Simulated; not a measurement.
{"formula": "Ag2MgGeO4", "space_group": "I-4", "property": "refractive index and optical absorption", "method": {"name": "r²SCAN by independent particles, moved to HSE06's gap, without excitons, local fields, phonons or spin–orbit coupling", "program": "dft", "known_error": "In our tests on 54 crystals with direct gaps over 1.2 eV, it missed the refractive index measured below the gap by 3% on average, while Abbe numbers were about a quarter too high, and absorption near the edge was often only half the measured."}, "notes": ["The onsets share the error of HSE06's gap. In our tests on 80 compounds of Cu or Ag, HSE06 missed the measured gap by 0.35 eV on average, and was usually too narrow.", "The remaining notes are on the crystal's structure and ground state.", "r²SCAN puts Cu's and Ag's filled d levels too high, so such a compound's gap is typically 0.8 to 1.5 eV too narrow, and can close."], "caution": "Some of these results are doubtful; see the notes after them.", "values": {"refractive_index_at_long_wavelengths": 1.93, "electronic_permittivity": 3.73, "refractive_index_at_589_nm": 2.04, "birefringence_at_long_wavelengths": 0.024, "birefringence_at_589_nm": 0.001, "abbe_number": null, "onset_of_direct_absorption_at_1_per_μm_eV": 2.24, "onset_above_band_gap_eV": 0.26, "onset_of_direct_absorption_at_10_per_μm_eV": 4.8, "direct_absorption_at_589_nm_per_μm": 0, "efficiency_of_an_ideal_solar_cell_0.5_μm_thick_by_direct_absorption_percent": 14.5}, "structure": {"cell": {"a": 5.054, "c": 8.599}, "sites": [["Ag", "2a", 0, 0, 0], ["Ag", "2c", 0, 0.5, 0.25], ["Mg", "2b", 0, 0, 0.5], ["Ge", "2d", 0, 0.5, 0.75], ["O", "8g", 0.1624, 0.2665, 0.6324]], "relaxed_in": "r²SCAN", "starting_structure": "a calculated one from the Alexandria database"}, "ground_state": {"method": "r²SCAN", "program": "dft", "energy_above_hull_meV_per_atom": 42, "magnetic_order": "none"}, "notes_on_the_results": {"notes": ["Every transition is moved up by 1.19 eV, which makes the least direct gap 2.19 eV, as in HSE06. The band gap in HSE06 is 1.98 eV, and without phonons nothing is absorbed between the two.", "The transition across r²SCAN's least direct gap, at Γ, is weak: its Kane energy 2|p|²/m is 0.35 eV, as a mean over polarisations (0.00 across c and 1.0 along c). The first transition at that point whose mean Kane energy is 1 eV or more lies 2.70 eV higher.", "Some polarisation reaches 1 per μm at 2.20 eV, and at 2.43 eV all of them do, a spread of 0.24 eV. By axis, it is first reached at 2.43 eV across c and 2.20 eV along c.", "Up to 9 eV, the mean ε₂, smoothed, has a peak of 3.5 at 8.4 eV.", "The mean index rises by 0.0951 from 656 to 486 nm, for an Abbe number of 11.0, which doesn't count, since the crystal absorbs at or near those wavelengths.", "Sunlight (AM1.5G) offers 15.1 mA/cm² above the band gap of 1.98 eV, of which a film 500 nm thick on a mirror, with no reflection at its front, absorbs 9.4 by direct transitions. With only the radiative loss of a perfect absorber with that gap, a film's efficiency would be 14.5%. That is as uncertain as the absorption near the edge.", "The shift exceeds the gap that it corrects, so the strength of the absorption near the edge is uncertain.", "Spin–orbit coupling, which is left out, narrows the band gap by 0.05 eV, and may move the onsets by as much."]}, "run_times": {"this_property": ["HSE06 single point with band energies (8 atoms, 128 k-points, bands at 1 k-point): 27 s on 16 vCPUs (Intel Xeon).", "r²SCAN single point with independent-particle optics, 2 runs (8 atoms, 300 k-points): 16 s (1 k-point for the optics, 11 empty bands) and 1.9 min (25 empty bands) on 4 vCPUs.", "Together these used 16 vCPU-minutes."]}}